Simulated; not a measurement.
{"formula": "ZrPd5Au2", "space_group": "Pbam", "property": "plasma frequency and Fermi velocity", "method": {"name": "r²SCAN", "program": "The DFT code and BoltzTraP2 26.3.1", "known_error": "In our tests on 28 metals, its plasma frequencies missed the measured ones by 13% in the median and were mostly too high, most of all in the magnets Fe and FeSn, at 1.7 and 2.6 times the measured."}, "notes": ["BoltzTraP2 interpolated the bands from 972 irreducible k-points. The sums over the Fermi surface are at 300 K, without spin–orbit coupling. The plasma frequency is Drude's, unscreened. All electrons are taken to have one mean free path λ, which isn't calculated. Correlations that make electrons heavier are left out."], "values": {"plasma_frequency_eV": 3.74, "rms_fermi_velocity_1e5_m_per_s": 5.59, "resistivity_times_mean_free_path_1e-16_ohm_m2": 22.3, "lowest_plasma_frequency_eV": 3.03, "highest_plasma_frequency_eV": 4.73, "resistivity_times_mean_free_path_along_best_axis_1e-16_ohm_m2": 15.2, "resistivity_times_mean_free_path_along_worst_axis_1e-16_ohm_m2": 33.0}, "structure": {"cell": {"a": 5.652, "b": 11.245, "c": 4.06}, "sites": [["Zr", "2a", 0, 0, 0], ["Pd", "2c", 0, 0.5, 0], ["Pd", "4g", 0.0112, 0.2424, 0], ["Pd", "4h", 0.2407, 0.8791, 0.5], ["Au", "4h", 0.2334, 0.6291, 0.5]], "relaxed_in": "r²SCAN", "starting_structure": "a calculated one from the Alexandria database"}, "ground_state": {"method": "r²SCAN", "program": "dft", "energy_above_hull_meV_per_atom": 21, "magnetic_order": "none"}, "notes_on_the_results": {"notes": ["The plasma frequency is 4.73 eV along a, 3.22 along c and 3.03 along b, with a root mean square of 3.74. On their own k-mesh, these sums have 0.28 states per eV and atom at the Fermi level.", "The resistivity times λ is 15.2 × 10⁻¹⁶ Ω m² along a, 25.7 along c and 33.0 along b, with a harmonic mean of 22.3."]}, "run_times": {"this_property": ["r²SCAN single point with band energies, 8 runs (16 atoms, 180 k-points): from 20 s (bands at 64 k-points) to 71 s (bands at 320 k-points) on 16 vCPUs, summing to 5.7 min.", "BoltzTraP2, band interpolation and Boltzmann transport, 4 runs (16 atoms, 8 bands): from 5 s (64 irreducible k-points) to 8 s (972 irreducible k-points) on 4 vCPUs (AMD EPYC), summing to 25 s.", "Together these used 92 vCPU-minutes."]}}